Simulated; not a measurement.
{"formula": "Ba4B2ON4", "space_group": "Cmce", "property": "point defect", "of": {"defect": "N on O's site"}, "method": {"name": "DD-RSH-CAM supercell at one k-point, with the atoms held where r²SCAN left them after a search in PBEsol, and corrected for its size", "program": "VASP 6.6.1, with our DFT code for the band gap and the permittivities, and pydefect 0.10.1 for the correction"}, "notes": ["Charges from +3 to −1 were calculated, in a supercell of 66 atoms whose images lie 10.3 Å apart. There, at one mean-value k-point, away from Γ, VASP relaxed 19 defect structures with PBEsol, and then, with r²SCAN, the best at each charge that the defect held. A relaxation stops, often at its first step in the second functional, once it is predicted to gain under 4 meV more in the first or 8 meV in the second, and that gain is counted. One that runs out of steps may have up to 50 meV left. The size correction (after Kumagai and Oba) uses a static permittivity of 16.3 to 18.0 by axis.", "VASP then ran DD-RSH-CAM on four of the defect's structures and on the perfect cell, with the atoms held. Those are the states that were stable in r²SCAN or might become so, and the hybrid hasn't tested any other charge. The valence-band top is the perfect cell's highest level, moved by r²SCAN's step from its k-point to the true top, and the gap of 4.9 eV is DD-RSH-CAM's by our DFT code. DD-RSH-CAM's share of exact exchange falls from 100% at short range to 24% at long range, which is the inverse of the crystal's electronic permittivity, and is half way between at 0.4 Å.", "In our tests on nine oxides of Zn, Cd or main-group metals, DD-RSH-CAM's gap was always wider than the measured one, by 0.7 eV on average. So this gap may be too wide, and levels may lie nearer one edge or both than is given.", "The remaining notes are on the crystal's structure and ground state.", "The gap in r²SCAN is typically 20 to 30% too narrow, by our tests."], "caution": "Some of these results are doubtful; see the notes after them.", "structure": {"cell": {"a": 15.813, "b": 7.295, "c": 7.323}, "sites": [["Ba", "8d", 0.1741, 0, 0], ["Ba", "8f", 0, 0.1936, 0.3065], ["B", "8d", 0.3623, 0, 0], ["O", "4a", 0, 0, 0], ["N", "16g", 0.1342, 0.13, 0.6289]], "relaxed_in": "r²SCAN", "starting_structure": "a measured one from the Crystallography Open Database"}, "values": {"host_band_gap_eV": 4.9, "stable_charges": null, "transition_levels": [{"charges": "+3/+1", "above_valence_band_eV": null, "below_conduction_band_eV": null}, {"charges": "+1/0", "above_valence_band_eV": 1.38, "below_conduction_band_eV": 3.52}, {"charges": "0/-1", "above_valence_band_eV": 2.6, "below_conduction_band_eV": 2.3}]}, "ground_state": {"method": "r²SCAN", "program": "our DFT code", "energy_above_hull_meV_per_atom": 0, "magnetic_order": "none"}, "notes_on_the_results": {"notes": ["As the Fermi level rises through the gap, the defect's charge seems to go from +3 to +1, then 0, then −1. (+3/+1) isn't settled: at a charge of +2, its electron might trap itself in so polar a crystal, and no distortion that would trap it was calculated. Whatever that state's energy, the charges +3 and +1 cross 0.74 eV above the valence-band top and 4.16 eV below the conduction-band bottom. The charge of +1 may not be stable at all, since the state at a charge of +2 may lie lower. (+1/0) lies 1.38 eV above the valence-band top and 3.52 eV below the conduction-band bottom. (0/−1) lies 2.60 eV above the valence-band top and 2.30 eV below the conduction-band bottom.", "Counting from the valence-band top, the study from r²SCAN's energies, in HSE06's gap of 4.0 eV, has (+1/0) at 0.72 eV; (0/−1) at 1.79 eV. That puts (+1/0) 3.28 eV and (0/−1) 2.22 eV below HSE06's conduction-band bottom.", "At a charge of −1, it has 6 Ba at 2.63 to 2.70 Å, where O had 6 Ba at 2.65 to 2.75 Å. At a charge of 0, with one unpaired electron and 77% of the atoms' spin on one N, it has 6 Ba at 2.63 to 2.82 Å, where O had 6 Ba at 2.65 to 2.75 Å. At a charge of +1, with two unpaired electrons and 79% of the atoms' spin on one N, it has 6 Ba at 2.72 to 2.89 Å, where O had 6 Ba at 2.65 to 2.75 Å. At a charge of +3, it has 1 N at 1.40 Å, 1 O at 1.45 Å and 2 Ba at 2.68 Å, where O had 6 Ba at 2.65 to 2.75 Å (of which 4 Ba are now 3.01 to 5.56 Å away), and lies 3.1 Å off the site, and one O atom has moved 2.5 Å towards the defect's site.", "At a charge of +3, DD-RSH-CAM leaves a force of 0.8 eV/Å, net of any in the perfect cell, on an atom, so that state might gain up to some tenths of an eV by relaxing.", "At a charge of +1 at least one starting structure didn't settle, or rearranged the whole cell, and is left out.", "Each charge's spin was chosen at a k-point that splits degenerate levels, and in PBEsol unless another came close there, so a higher one may be the true one. At a charge of +3 it has moved so far that it is really an interstitial beside a vacancy. Only the nearest neighbours are listed, so longer bonds may be left out."], "on_the_method": {"known_error": "This sort of defect wasn't checked systematically, but donors' levels deeper than 0.1 eV were 0.4 eV from measured ones on average, and anion vacancies' 0.2 eV."}}, "run_times": {"this_property": ["Our DFT code, r²SCAN DFPT permittivity and Born charges with their ground state (22 atoms, 36 k-points, further k-points of its own for the field's response): 16 s on 16 vCPUs (AMD EPYC).", "Our DFT code, RPA@r²SCAN dielectric matrix at one q-point with its ground state (22 atoms, 4 k-points, 1,762 empty bands, 150 eV screening cutoff): 59 s on 16 vCPUs (AMD EPYC).", "Our DFT code, DD-RSH-CAM single point (22 atoms, 3×3×3 k-mesh): 2.1 min on 16 vCPUs (Intel Xeon).", "Our DFT code, DD-RSH-CAM's screened stand-in single point with band energies (22 atoms, 3×3×3 k-mesh, bands at 2 k-points): 75 s on 16 vCPUs (AMD EPYC).", "Our DFT code, r²SCAN single point (22 atoms, 36 k-points): 8 s on 4 vCPUs (AMD EPYC).", "Our DFT code, HSE06 single point with band energies, 2 runs (22 atoms, 3×3×3 k-mesh): 55 s (bands at 1 k-point) and 2.9 min (bands at 2 k-points) on 16 vCPUs.", "Our DFT code, r²SCAN single point with band energies (22 atoms, 48 k-points, bands at 4 k-points): 15 s on 4 vCPUs (AMD EPYC).", "Our DFT code, r²SCAN DFPT Γ-point phonons, permittivity and Born charges with their ground state (22 atoms, 36 k-points, further k-points of its own for the field's response): 55 s on 16 vCPUs (AMD EPYC).", "pydefect, finite-size charge corrections, 26 runs: 1 to 4 s each on 4 vCPUs (AMD EPYC), summing to 62 s.", "Its runs, timed or not, include those on the perfect crystal, and the semilocal search for the defect's structures."]}}